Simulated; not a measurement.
{"formula": "Cs2Rb3KBr6", "space_group": "C2/m", "property": "relaxed structure and formation energy", "method": {"name": "r²SCAN+rVV10", "program": "dft"}, "notes": ["A learned potential took the relaxation's first steps, and DFT finished it. No distortion of lower symmetry was looked for, except any that an order of spins or orbitals brings, so the crystal may be unstable against one.", "The hull is built from a list of measured and predicted phases of these elements, in the same method. Most of those were relaxed by a learned potential and then loosely by DFT, which in a few left the potential's cell as it was.", "A label such as Rb1 counts that element's sites, in the structure's order.", "The formation energy is relative to bcc Cs, bcc Rb, bcc K and solid Br₂.", "Our list of phases has no other structure of this formula, so none was compared.", "The gap of a halide in r²SCAN+rVV10 is typically 25 to 35% too narrow, by our tests."], "structure": {"cell": {"a": 21.357, "b": 4.888, "c": 9.842, "beta": 103.31}, "sites": [["Cs", "4i", 0.3346, 0, 0.1666], ["Rb", "2a", 0, 0, 0], ["Rb", "4i", 0.3318, 0, 0.6619], ["K", "2c", 0, 0, 0.5], ["Br", "4i", 0.163, 0, 0.0956], ["Br", "4i", 0.1626, 0, 0.5723], ["Br", "4i", 0.4956, 0, 0.7384]], "relaxed_in": "r²SCAN+rVV10", "before_relaxation": {"source": "a calculated one from the Alexandria database", "space_group": "C2/m", "cell": {"a": 21.854, "b": 5.013, "c": 10.047, "beta": 103.37}, "sites": [["Cs", "4i", 0.3344, 0, 0.1689], ["Rb", "2a", 0, 0, 0], ["Rb", "4i", 0.333, 0, 0.6639], ["K", "2c", 0, 0, 0.5], ["Br", "4i", 0.1631, 0, 0.0923], ["Br", "4i", 0.1628, 0, 0.5716], ["Br", "4i", 0.4966, 0, 0.7389]]}}, "values": {"formation_energy_eV_per_atom": -1.982, "energy_above_hull_meV_per_atom": 26, "cohesive_energy_eV_per_atom": 3.14, "band_gap_eV": 4.84, "gap_is_direct": true, "least_direct_gap_eV": 4.84, "density_g_per_cm3": 3.46, "volume_Å3_per_atom": 41.66, "magnetic_order": "none", "dimensions_of_bonding": 3, "is_polar": false, "nearest_neighbours_Å": {"K–Br": 3.38, "Rb–Br": 3.38, "Cs–Br": 3.53}, "neighbours": {"Cs": "6 Br at 3.53 to 3.57 Å [CsBr₆ octahedron, angles 87 to 93°]", "Rb1": "6 Br (2 at 3.39 and 4 at 3.54 Å) [RbBr₆ octahedron, angles 87 to 93°]", "Rb2": "6 Br at 3.38 to 3.52 Å [RbBr₆ octahedron]", "K": "6 Br (2 at 3.38 and 4 at 3.40 Å) [KBr₆ octahedron]", "Br1": "3 Rb (1 at 3.39 and 2 at 3.40 Å) and 3 Cs (2 at 3.56 and 1 at 3.57 Å)", "Br2": "1 K at 3.38 Å, 3 Rb (2 at 3.38 and 1 at 3.52 Å) and 2 Cs at 3.54 Å", "Br3": "2 K at 3.40 Å, 3 Rb (1 at 3.41 and 2 at 3.54 Å) and 1 Cs at 3.53 Å"}, "lowest_mixture_of_other_formulas": [{"formula": "RbBr", "space_group": "Pm-3m", "share_of_atoms": 0.5, "formation_energy_eV_per_atom": -1.985, "structure_is_from": "the Materials Project"}, {"formula": "CsBr", "space_group": "Pm-3m", "share_of_atoms": 0.333, "formation_energy_eV_per_atom": -2.06, "structure_is_from": "the Materials Project"}, {"formula": "KBr", "space_group": "Fm-3m", "share_of_atoms": 0.167, "formation_energy_eV_per_atom": -1.979, "structure_is_from": "the Materials Project"}], "energy_above_that_mixture_meV_per_atom": 26}, "notes_on_the_results": {"notes": ["The RbBr in the mixture lies 3 meV per atom below its usual form, which is in space group Fm-3m (COD 9009737).", "No moments survive from a start with parallel spins.", "The band gap is direct, at Γ."], "on_the_method": {"known_error": "On compounds with a large volume per atom in our tests, it missed measured formation enthalpies by 0.06 eV per atom and volumes by 1.7% on average. Its competing phases and elements may have used any of our builds. Put on one zero, their energies agreed within 0.13 meV per atom in nine of ten, but about one magnetic run in fifty ended in another state."}}, "run_times": {"relaxation_and_ground_state": ["The learned potential PET-MAD, first guess at the structure, which DFT may not use (12 atoms): 9 s on 4 vCPUs (Intel Xeon).", "r²SCAN+rVV10 single point (12 atoms, 24 k-points, spin-polarised): 30 s on 4 vCPUs (Intel Xeon).", "r²SCAN+rVV10 relaxation, 2 runs (12 atoms): 6 s (24 k-points, 6 steps) and 13 s (96 k-points, 2 steps) on 16 vCPUs.", "r²SCAN+rVV10 single point with band energies (12 atoms, 25 k-points, bands at 60 k-points): 7 s on 16 vCPUs (Intel Xeon).", "r²SCAN+rVV10 single point with band energies (12 atoms, 25 k-points, bands at 11 k-points): 19 s on 4 vCPUs (Intel Xeon).", "Together these used 11 vCPU-minutes."]}}